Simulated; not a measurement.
{"formula": "MoSe2", "space_group": "R3m", "property": "point defect", "of": {"defect": "interstitial Mo"}, "method": {"name": "DD-RSH-CAM supercell at one k-point, with the atoms held where r²SCAN+rVV10 left them after a search in PBEsol, and corrected for its size, with a higher spin's energy counted from its closed shell's by a second code", "program": "VASP 6.6.1, with our DFT code for the band gap and the permittivities, our DFT code for the energy of a higher spin against its closed shell, and pydefect 0.10.1 for the correction", "known_error": "This sort of defect wasn't checked systematically, but donors' levels deeper than 0.1 eV were 0.4 eV from measured ones on average, and anion vacancies' 0.2 eV. None of those checks against measurement had a state whose energy was counted from its closed shell's by a second code, as one is here."}, "notes": ["Charges from +4 to −4 were calculated, in a supercell of 48 atoms whose images lie 10.1 Å apart. There, at one mean-value k-point, away from Γ, VASP relaxed 28 defect structures with PBEsol, and then, with r²SCAN+rVV10, the best at each charge that the defect held. A relaxation stops, often at its first step in the second functional, once it is predicted to gain under 4 meV more in the first or 8 meV in the second, and that gain is counted. One that runs out of steps may have up to 50 meV left. The size correction (after Kumagai and Oba) uses a static permittivity of 6.9 to 16.4 by axis.", "VASP then ran DD-RSH-CAM on six of the defect's structures and on the perfect cell, with the atoms held. Those are the states that were stable in r²SCAN or might become so, and the hybrid hasn't tested any other charge. The valence-band top is the perfect cell's highest level, moved by r²SCAN's step from its k-point to the true top, and the gap of 1.4 eV is DD-RSH-CAM's by our DFT code. DD-RSH-CAM's share of exact exchange falls from 100% at short range to 8% at long range, which is the inverse of the crystal's electronic permittivity, and is half way between at 0.4 Å. Where a band edge is made of d levels whose shell isn't full, DD-RSH-CAM's gap can be far too wide: by 1 to 3 eV in the monoxides from MnO to NiO (Liu et al., 2020, J. Phys.: Condens. Matter 32, 015502). In our tests it is 0.7 eV too wide in TiO₂, whose shell is empty, and in LiCoO₂, whose cobalt has no moment, it is 6.5 eV where HSE06 gives 4.2."], "caution": "Some of these results are doubtful; see the notes after them.", "structure": {"cell": {"a": 3.308, "c": 19.602}, "sites": [["Mo", "3a", 0, 0, 0], ["Se", "3a", 0, 0, 0.2489], ["Se", "3a", 0, 0, 0.4178]], "relaxed_in": "r²SCAN+rVV10", "starting_structure": "a calculated one from the Open Quantum Materials Database"}, "values": {"host_band_gap_eV": 1.38, "stable_charges": [3, 2, 1, 0], "further_charges_may_be_stable": true, "transition_levels": [{"charges": "+3/+2", "above_valence_band_eV": 0.17, "below_conduction_band_eV": 1.2}, {"charges": "+2/+1", "above_valence_band_eV": 0.57, "below_conduction_band_eV": 0.8}, {"charges": "+1/0", "above_valence_band_eV": 1.15, "below_conduction_band_eV": 0.23}]}, "ground_state": {"method": "r²SCAN+rVV10", "program": "our DFT code", "energy_above_hull_meV_per_atom": 0, "magnetic_order": "none"}, "notes_on_the_results": {"notes": ["A charge of −1 isn't counted, since its last carriers may belong to the host, and stay near the defect only in so small a cell. But it may be a real state of the defect.", "As the Fermi level rises through the gap, the defect's charge seems to go from +3 to +2, then +1, then 0, then −1. (+3/+2) lies 0.17 eV above the valence-band top and 1.20 eV below the conduction-band bottom. (+2/+1) lies 0.57 eV above the valence-band top and 0.80 eV below the conduction-band bottom. (+1/0) lies 1.15 eV above the valence-band top and 0.23 eV below the conduction-band bottom. (0/−1) isn't settled, and came out 1.36 eV above the valence-band top and 0.02 eV below the conduction-band bottom.", "At a charge of +3, with three unpaired electrons and 74% of the atoms' spin on one Mo, it has 6 Se at 2.52 to 2.59 Å. At a charge of +2, with two unpaired electrons and 62% of the atoms' spin on one Mo, it has 6 Se at 2.48 to 2.59 Å. At a charge of +1, with one unpaired electron and 56% of the atoms' spin on one Mo, it has 6 Se at 2.46 to 2.60 Å. At a charge of 0, it has 6 Se at 2.44 to 2.64 Å and 1 Mo at 2.96 Å. At a charge of −1, with one unpaired electron and 76% of the atoms' spin on six Mo, it has 6 Se at 2.41 to 2.67 Å and 1 Mo at 2.92 Å.", "Where a closed shell's last filled and first empty orbitals lay close in energy and were at least partly localised, our DFT code relaxed it in r²SCAN+rVV10 both without spin and as a triplet. For the charge of +2, where they lay 0.62 eV apart, the triplet was then relaxed in VASP too, and there it lies 0.07 eV lower than the closed shell, and so takes its place. So the spin at +2 is unsure in r²SCAN+rVV10. The same test on that triplet gave a quintet, which lies 0.39 eV higher than the triplet once the spread carriers have moved with the band edges (0.19 eV higher before). For the charge of 0, where they lay 0.42 eV apart, the triplet lies 0.30 eV higher than the closed shell once the spread carriers have moved with the band edges (0.10 eV higher before). So the spin at 0 is unsure in r²SCAN+rVV10. For the charge of −2, where they lay 0.16 eV apart, the triplet was then relaxed in VASP too, and there it lies 0.04 eV lower than the closed shell, and so takes its place. So the spin at −2 is unsure in r²SCAN+rVV10. The same test on that triplet gave a quintet, which puts an electron into the conduction band, and so isn't counted as a state of the defect; its total energy is 0.25 eV higher than the triplet's. Our DFT code then ran DD-RSH-CAM on both spins, each held at its own structure in r²SCAN+rVV10. The higher spin's energy is VASP's for the closed shell plus our DFT code's difference, and its atoms' spins are our DFT code's, by Hirshfeld's partition. In DD-RSH-CAM the triplet at +2 is 0.16 eV lower than the closed shell, and takes its place. In DD-RSH-CAM the quintet at +2 is 0.01 eV lower than the closed shell. At the triplet's structure instead, the quintet lies 0.10 eV higher than the closed shell. In DD-RSH-CAM the triplet at 0 is 0.04 eV higher than the closed shell. That is too near for DD-RSH-CAM to settle the spin. At the closed shell's structure instead, the triplet lies 0.17 eV higher than the closed shell. In DD-RSH-CAM the triplet at −2 is 0.05 eV lower than the closed shell, and takes its place. That is too near for DD-RSH-CAM to settle the spin. In DD-RSH-CAM the quintet at −2 is 0.03 eV higher than the closed shell. At the triplet's structure instead, the quintet puts a carrier into a band. No state with opposed spins and no net moment was sought.", "Where Mo has a partly filled d or f shell, its levels are less sure, since its structures and spins are r²SCAN's, and a hybrid too can misplace such a shell. That near the valence-band top, and at so high a charge, (+3/+2) may not lie in the gap at all, given the error of the correction for the cell's size.", "Each charge's spin was chosen in PBEsol, unless a triplet was run as above, and at a k-point that splits degenerate levels, so a higher one may be the true one. Only its likeliest places were calculated, so a lower one may have been missed. Only the nearest neighbours are listed, so longer bonds may be left out.", "The remaining notes are on the crystal's structure and ground state.", "At its size, the gap in r²SCAN+rVV10 is typically 20 to 40% too narrow, by our tests, and can be under half the real one."]}, "run_times": {"this_property": ["Our DFT code, r²SCAN DFPT permittivity and Born charges with their ground state (3 atoms, 256 k-points, 256-point k-mesh for the density and further k-points of its own for the field's response): 12 s on 4 vCPUs (AMD EPYC).", "Our DFT code, RPA@r²SCAN dielectric matrix at one q-point with its ground state (3 atoms, 16 k-points, 556 empty bands, 150 eV screening cutoff): 4 s on 4 vCPUs (AMD EPYC).", "Our DFT code, DD-RSH-CAM single point (3 atoms, 256 k-points): 17 s on 16 vCPUs (AMD EPYC).", "Our DFT code, DD-RSH-CAM's screened stand-in single point with band energies (3 atoms, 256 k-points, bands at 4 k-points): 64 s on 16 vCPUs (Intel Xeon).", "Our DFT code, r²SCAN single point, 2 runs (3 atoms): 2 s (196 k-points) and 3 s (722 k-points) on 4 vCPUs (AMD EPYC).", "Our DFT code, r²SCAN single point with band energies, 4 runs (3 atoms): from 3 s (196 k-points, bands at 19 k-points) to 4 s (432 k-points, bands at 4 k-points) on 4 vCPUs (AMD EPYC), summing to 14 s.", "Our DFT code, HSE06 single point with band energies (3 atoms, 256 k-points, bands at 4 k-points): 20 s on 16 vCPUs (AMD EPYC).", "Our DFT code, r²SCAN DFPT Γ-point phonons, permittivity and Born charges with their ground state (3 atoms, 256 k-points, 256-point k-mesh for the density and further k-points of its own for the field's response): 13 s on 4 vCPUs (AMD EPYC).", "pydefect, finite-size charge corrections, 49 runs: 2 to 4 s each on 4 vCPUs (AMD EPYC), summing to 2.2 min.", "Our DFT code, r²SCAN+rVV10 relaxation of a supercell's atoms, to compare its spins, 10 runs (49 atoms, 1 k-point): from 62 s (1 step) to 9.8 min (spin-polarised, 3 steps) on 4 vCPUs (Intel Xeon), summing to 43 min.", "Our DFT code, DD-RSH-CAM single point of a supercell, to compare its spins, 11 runs (49 atoms, 1 k-point): from 3.0 min to 20 min (both of those: spin-polarised) on 4 vCPUs (Intel Xeon), summing to 1.7 h.", "Its runs, timed or not, include those on the perfect crystal, and the semilocal search for the defect's structures."]}}